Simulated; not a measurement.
{"conductor": "Ru (hcp)", "space_group": "P6_3/mmc (194)", "shape": "a free-standing (0001) film", "atoms_in_the_bare_cut's_repeat": "Ru3", "nominal_thickness_nm_at_r²SCAN's_lattice": 0.64, "series": ["The (0001) films of Ru (hcp)", "Conductors' bare films of about 0.7 nm in thickness"], "about": "The ballistic conductance counts the channels that are open along the current, with the atoms at rest. It's the most that this perfect periodic structure could pass, with ideal contacts, and isn't a resistivity: a real line conducts far less once it's longer than a mean free path, and roughness can scatter its surface's states most.", "method": "Plane-wave PAW DFT in VASP, in r²SCAN, PBEsol, RPBE and PBEsol+SOC, at 450 eV, with the datasets Ru_pv, about 15 Å of vacuum and no dipole correction. The structure is r²SCAN's, and in PBEsol and RPBE it's scaled evenly to that method's own bulk volume, without being relaxed again. PBEsol+SOC adds spin–orbit coupling to PBEsol's converged potential, without further self-consistency. The self-consistent run, which gives the work function, has a Gaussian smearing of 0.06 eV, and k-points that span 60 Å or more. In its fixed potential we took the bands and their slopes at 1038 k-points in r²SCAN, on a mesh that is 3 times as fine near the Fermi level. Our own script then continued each level linearly across its cell of that mesh, found the chemical potential at 300 K, and averaged the number of open channels over the electrons' energies. The bulk's values are calculated likewise, along the same direction. The nominal thickness is that of a layer that holds the conductor's atoms at the bulk's mean volume for an atom. The excess energy is at 0 K, over as much of the bulk crystal as its atoms make. 1 fΩ m² is 10⁻¹⁵ Ω m², and one quantum is 77.5 µS.", "structure_found_by": "It's a flat cut through the crystal. It keeps r²SCAN's bulk lattice along its plane, in the shortest repeat. PBEsol relaxed all its atoms, both as cut and from a shaken start with no symmetry. The shaken one ended no lower, to within 4 meV, so r²SCAN then relaxed the other. Longer repeats and other packings weren't searched, so it needn't be the lowest form, and a real film might reconstruct or break up. r²SCAN's relaxation has 0.1 eV of smearing, and k-points that span 40 Å or more. With those it also tried a start with parallel moments and one with mixed signs. No moment of 0.1 μB stayed that lowers the cell by 3 meV, so the final runs start with no spin.", "tests": "Our sums gave free electrons' exact conductance within 1% in one, two and three dimensions, but they can miscount at a node or a small gap, usually upwards, unless the mesh there is very fine. Several metals' bulk conductances are within about 1% of those that a second code, our DFT code, gave by another method, and CoSi's and CuAl2's within 3%. A finer mesh moved most tested bulks' by at most about 1%. In seven films, of Cu, Ru, Mo, NiAl, MoP, CoSi and NbAs, a cutoff of 600 eV, 5 Å more vacuum, denser k-points or a finer mesh for the bands moved r²SCAN's conductance by at most 1.1%, its excess energy by 0.4% and its work function by 0.03 eV (0.7%). ", "lab_check": "The conductance hasn't been checked against measurements. The work functions missed our check, on 24 clean faces of ten elements, in films of 1.5 nm or more, against Derry, Kern and Worth's recommended values (as arXiv:1902.07811 quotes them). On average r²SCAN's were 0.28 eV (5.9%) off, PBEsol's 0.20 eV (4.2%) and RPBE's 0.41 eV (8.7%), mostly too low, where our mark was 5%. Their changes between faces were 38 to 43% off, against a mark of 35%, though about 89% had the right sign.", "results": {"r²SCAN": {"ballistic_conductance_along": {"[11-20]": {"in_quanta_of_2e2_over_h_per_nm_of_width": 13.6, "per_area_of_the_cross_section_per_fOhm_m2": 1.64, "the_bulk's_per_fOhm_m2": 1.46, "over_the_bulk's": 1.13, "quanta_with_the_chemical_potential_shifted_by_eV": {"-0.2": 11.5, "-0.1": 12.3, "+0.1": 13.8, "+0.2": 13.9}, "conductivity_over_the_bulk's_if_all_states_had_one_lifetime": 0.97}, "[1-100]": {"in_quanta_of_2e2_over_h_per_nm_of_width": 13.2, "per_area_of_the_cross_section_per_fOhm_m2": 1.6, "the_bulk's_per_fOhm_m2": 1.41, "over_the_bulk's": 1.14, "quanta_with_the_chemical_potential_shifted_by_eV": {"-0.2": 11.1, "-0.1": 11.9, "+0.1": 13.5, "+0.2": 13.6}, "conductivity_over_the_bulk's_if_all_states_had_one_lifetime": 0.97}}, "density_of_states_at_the_chemical_potential_per_eV_and_atom_of_the_conductor": 0.925, "the_bulk's_density_of_states": 0.771, "work_function_eV": 4.96, "excess_energy_eV_per_atom": 0.721, "excess_energy_per_nominal_surface_J_m2": 2.73}, "PBEsol": {"lengths_scaled_by": 0.9942, "ballistic_conductance_along": {"[11-20]": {"in_quanta_of_2e2_over_h_per_nm_of_width": 13.7, "per_area_of_the_cross_section_per_fOhm_m2": 1.67, "the_bulk's_per_fOhm_m2": 1.47, "over_the_bulk's": 1.13, "quanta_with_the_chemical_potential_shifted_by_eV": {"-0.2": 12.0, "-0.1": 12.7, "+0.1": 13.9, "+0.2": 14.0}, "conductivity_over_the_bulk's_if_all_states_had_one_lifetime": 0.978}, "[1-100]": {"in_quanta_of_2e2_over_h_per_nm_of_width": 13.4, "per_area_of_the_cross_section_per_fOhm_m2": 1.63, "the_bulk's_per_fOhm_m2": 1.42, "over_the_bulk's": 1.15, "quanta_with_the_chemical_potential_shifted_by_eV": {"-0.2": 11.7, "-0.1": 12.4, "+0.1": 13.6, "+0.2": 13.7}, "conductivity_over_the_bulk's_if_all_states_had_one_lifetime": 0.978}}, "density_of_states_at_the_chemical_potential_per_eV_and_atom_of_the_conductor": 0.929, "the_bulk's_density_of_states": 0.777, "work_function_eV": 5.1, "excess_energy_eV_per_atom": 0.766, "excess_energy_per_nominal_surface_J_m2": 2.93}, "RPBE": {"lengths_scaled_by": 1.0099, "ballistic_conductance_along": {"[11-20]": {"in_quanta_of_2e2_over_h_per_nm_of_width": 13.5, "per_area_of_the_cross_section_per_fOhm_m2": 1.62, "the_bulk's_per_fOhm_m2": 1.43, "over_the_bulk's": 1.13, "quanta_with_the_chemical_potential_shifted_by_eV": {"-0.2": 11.8, "-0.1": 12.1, "+0.1": 13.7, "+0.2": 13.8}, "conductivity_over_the_bulk's_if_all_states_had_one_lifetime": 0.96}, "[1-100]": {"in_quanta_of_2e2_over_h_per_nm_of_width": 13.1, "per_area_of_the_cross_section_per_fOhm_m2": 1.57, "the_bulk's_per_fOhm_m2": 1.38, "over_the_bulk's": 1.14, "quanta_with_the_chemical_potential_shifted_by_eV": {"-0.2": 11.4, "-0.1": 11.7, "+0.1": 13.4, "+0.2": 13.6}, "conductivity_over_the_bulk's_if_all_states_had_one_lifetime": 0.96}}, "density_of_states_at_the_chemical_potential_per_eV_and_atom_of_the_conductor": 1.03, "the_bulk's_density_of_states": 0.845, "work_function_eV": 4.77, "excess_energy_eV_per_atom": 0.624, "excess_energy_per_nominal_surface_J_m2": 2.31}, "PBEsol+SOC": {"lengths_scaled_by": 0.9942, "ballistic_conductance_along": {"[11-20]": {"in_quanta_of_2e2_over_h_per_nm_of_width": 13.7, "per_area_of_the_cross_section_per_fOhm_m2": 1.67, "the_bulk's_per_fOhm_m2": 1.46, "over_the_bulk's": 1.14, "quanta_with_the_chemical_potential_shifted_by_eV": {"-0.2": 12.0, "-0.1": 12.7, "+0.1": 13.9, "+0.2": 14.0}, "conductivity_over_the_bulk's_if_all_states_had_one_lifetime": 0.986}, "[1-100]": {"in_quanta_of_2e2_over_h_per_nm_of_width": 13.3, "per_area_of_the_cross_section_per_fOhm_m2": 1.62, "the_bulk's_per_fOhm_m2": 1.41, "over_the_bulk's": 1.15, "quanta_with_the_chemical_potential_shifted_by_eV": {"-0.2": 11.7, "-0.1": 12.3, "+0.1": 13.6, "+0.2": 13.7}, "conductivity_over_the_bulk's_if_all_states_had_one_lifetime": 0.986}}, "density_of_states_at_the_chemical_potential_per_eV_and_atom_of_the_conductor": 0.94, "the_bulk's_density_of_states": 0.78}}, "agreement_on_the_conductance_per_area": {"[11-20]": {"range_across_methods_as_percent_of_their_mean": 3, "it_is": "above the bulk's in every method"}, "[1-100]": {"range_across_methods_as_percent_of_their_mean": 3, "it_is": "above the bulk's in every method"}}, "inside_the_film": {"about": "In r²SCAN. The shares of the conductance along [11-20] weigh each state by its projections on the atoms' spheres, which favour d orbitals.", "layers": 3, "spacings_of_the_top_layers_in_the_bulk_and_here_A": [[2.132, 2.058], [2.132, 2.058]], "percent_of_the_conductance_by_layer_from_the_top": [["Ru", 37.9], ["Ru", 24.2], ["Ru", 37.9]]}, "structure_in_r²SCAN": {"repeat_A": [[2.7086, 0.0, 0.0], [1.3543, 2.3458, 0.0]], "currents'_directions": {"[11-20]": [1.0, 0.0, 0.0], "[1-100]": [0.0, -1.0, 0.0]}, "atoms_A": [["Ru", 1.354, 0.782, 7.592], ["Ru", 2.709, 1.564, 9.65], ["Ru", 1.354, 0.782, 11.708]]}, "run_times": ["r²SCAN relaxation of a bulk crystal, in VASP, 2 runs (2 atoms): 24 to 67 s each on 16 vCPUs (AMD EPYC).", "r²SCAN bands of a bulk crystal, in VASP (2 atoms): 178 s on 16 vCPUs (AMD EPYC).", "PBEsol relaxation of a bulk crystal, in VASP, 2 runs (2 atoms): 9 to 29 s each on 16 vCPUs (AMD EPYC).", "PBEsol bands of a bulk crystal, in VASP (2 atoms): 74 s on 16 vCPUs (AMD EPYC).", "RPBE relaxation of a bulk crystal, in VASP, 2 runs (2 atoms): 18 to 44 s each on 16 vCPUs (AMD EPYC, Intel Xeon).", "RPBE bands of a bulk crystal, in VASP (2 atoms): 67 s on 16 vCPUs (AMD EPYC).", "PBEsol bands with spin–orbit coupling of a bulk crystal, in VASP (2 atoms): 340 s on 16 vCPUs (AMD EPYC).", "PBEsol relaxation of a film, in VASP, 2 runs (3 atoms): 26 to 75 s each on 16 vCPUs (AMD EPYC).", "r²SCAN relaxation of a film, in VASP (3 atoms): 100 s on 16 vCPUs (AMD EPYC).", "r²SCAN single point of a film, in VASP, 2 runs (3 atoms): 81 to 87 s each on 16 vCPUs (AMD EPYC).", "r²SCAN bands of a film, in VASP (3 atoms): 605 s on 16 vCPUs (AMD EPYC).", "r²SCAN single point of a bulk crystal, in VASP (2 atoms): 41 s on 16 vCPUs (AMD EPYC).", "PBEsol bands of a film, in VASP (3 atoms): 236 s on 16 vCPUs (AMD EPYC).", "PBEsol single point of a bulk crystal, in VASP (2 atoms): 17 s on 16 vCPUs (AMD EPYC).", "RPBE bands of a film, in VASP (3 atoms): 263 s on 16 vCPUs (AMD EPYC).", "RPBE single point of a bulk crystal, in VASP (2 atoms): 25 s on 16 vCPUs (Intel Xeon).", "PBEsol bands with spin–orbit coupling of a film, in VASP (3 atoms): 1,591 s on 16 vCPUs (AMD EPYC)."]}